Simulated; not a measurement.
{"formula": "Nd3NiAlS7", "space_group": "P6_3", "property": "surface energy and band edges", "of": {"face": "(1 0 -1 1)", "terminations": ["half a plane of S, with S at 0.18 Å beneath it as cut", "half a plane of S, with Nd at 0.37 Å beneath it as cut"]}, "method": {"name": "r²SCAN on a slab", "program": "our DFT code"}, "notes": ["The cut leaves half of one plane on each side, and a face that ends in a whole plane can have very different values.", "The cut breaks 9.6 Nd–S (2.84 to 3.08 Å), 2.9 Ni–S (2.53 Å) and 1.0 Al–S (2.22 Å) bonds per nm², for the two new faces together.", "The slab's two sides differ, so its energy and stress are their means, and any pair of numbers is in the order of the terminations.", "The slab is bare and stoichiometric. A learned potential (PET-OMat) chose its cut.", "The remaining notes are on the crystal's structure and ground state.", "Nd is calculated as trivalent, with its 4f electrons held in the core, so their moment and levels are left out. Its PAW file is pslibrary's, regenerated with an added f projector that was set by agreement with VASP.", "r²SCAN can choose the wrong magnetic order, or give one to a crystal that really has none."], "caution": "Some of these results are doubtful; see the notes after them.", "values": {"mean_surface_energy_J_per_m2": null, "ionisation_energy_eV": null, "electron_affinity_eV": null}, "structure": {"cell": {"a": 9.877, "c": 6.203}, "sites": [["Nd", "6c", 0.1538, 0.3759, 0], ["Ni", "2a", 0, 0, 0.3219], ["Al", "2b", "1/3", "2/3", 0.4237], ["S", "2b", "1/3", "2/3", 0.7821], ["S", "6c", 0.0952, 0.2264, 0.5834], ["S", "6c", 0.0943, 0.5709, 0.2787]], "relaxed_in": "r²SCAN", "starting_structure": "a calculated one from the Materials Project", "slab": {"atoms": 96, "thickness_A": 20.1, "surface_cell": {"a": 9.88, "b": 11.66, "gamma": 64.9}}}, "ground_state": {"method": "r²SCAN", "program": "our DFT code", "energy_above_hull_meV_per_atom": 0, "magnetic_order_without_4f_moments": "antiferromagnetic"}, "notes_on_the_results": {"notes": ["Those differ slightly, which adds to the error of any difference between the runs, and can by itself fail a check.", "As cut, the slab has an electric field inside, from a polar cut or from charge that passes between its sides, and it wasn't relaxed. Another termination of this face needn't have one. Such a field tilts a slab's levels, and makes its energy depend on its thickness. So its figures are unreliable, and none is given as a value.", "The remaining notes are on the crystal's structure and ground state.", "Without a U, the gap in r²SCAN of a compound with moments on an open d shell can be several times too narrow."], "on_the_method": {"known_error": "None applies, since it gives no value."}}, "run_times": {"this_property": ["The learned potential PET-OMat, first guess at the structure, which DFT may not use (24 atoms): 9 s on 4 vCPUs (Intel Xeon).", "The learned potential PET-OMat, screening and relaxations of candidate slabs, 5 runs: from 64 s (at most 96 atoms, 1 face) to 10 min (at most 96 atoms, 13 faces) on 16 vCPUs (AMD EPYC), summing to 20 min.", "Our DFT code, r²SCAN relaxation in a fixed cell, 4 runs (spin-polarised, cell with vacuum): from 71 s (48 atoms, 6 k-points, 6 steps) to 3.8 min (72 atoms, 12 k-points, 6 steps) on 16 vCPUs (AMD EPYC), summing to 9.4 min.", "Our DFT code, r²SCAN single point, 23 runs (spin-polarised): from 15 s (24 atoms, 36 k-points) to 22 min (96 atoms, 30 k-points, cell with vacuum) on 16 vCPUs (AMD EPYC), summing to 88 min.", "Our DFT code, r²SCAN single point (120 atoms, 25 k-points, spin-polarised, cell with vacuum): 13 min on 32 vCPUs (AMD EPYC).", "Our DFT code, r²SCAN single point with band energies, 3 runs (spin-polarised): from 16 s (24 atoms, 36 k-points, bands at 1 k-point) to 4.3 min (72 atoms, 36 k-points, bands at 6 k-points, cell with vacuum) on 16 vCPUs (AMD EPYC), summing to 8.6 min.", "Our DFT code, HSE06 single point with band energies (24 atoms, 36 k-points, bands at 2 k-points, spin-polarised): 17 min on 16 vCPUs (AMD EPYC).", "Our DFT code, HSE06 single point, unfinished (48 atoms, 6 k-points, spin-polarised, cell with vacuum): 6.7 h on 16 vCPUs (AMD EPYC).", "Our DFT code, HSE06 single point, unfinished (48 atoms, 9 k-points, spin-polarised, cell with vacuum): 5.0 h on 32 vCPUs (AMD EPYC).", "Our DFT code, r²SCAN single point, 2 runs (72 atoms, spin-polarised, cell with vacuum): 6.6 min (9 k-points) and 18 min (36 k-points) on 16 vCPUs (AMD EPYC).", "Our DFT code, r²SCAN relaxation in a fixed cell, 2 runs (spin-polarised, cell with vacuum): 11 min (48 atoms, 4 k-points, 6 steps) and 30 min (72 atoms, 9 k-points, 9 steps) on 16 vCPUs (AMD EPYC).", "Together these used 329 vCPU-hours.", "These runs were for 8 cuts of its faces together."]}}